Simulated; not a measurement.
{"formula": "Mn6OF11", "space_group": "C2", "property": "relaxed structure and formation energy", "method": {"name": "r²SCAN+U (U = 1.7 eV on Mn)", "program": "dft", "known_error": "On oxides and halides with a U in our tests, it missed measured formation enthalpies by 0.03 eV per atom and volumes by 1% on average. Its competing phases and elements may have used one too. Put on one zero, their energies agreed within 0.13 meV per atom in nine of ten, but about one magnetic run in fifty ended in another state."}, "notes": ["A learned potential took the relaxation's first steps, and DFT finished it. No distortion of lower symmetry was looked for, except any that an order of spins or orbitals brings, so the crystal may be unstable against one.", "The hull is built from a list of measured and predicted phases of these elements, in the same method. Most of those were relaxed by a learned potential and then loosely by DFT, which in a few left the potential's cell as it was.", "The energies of the metals with a U, and of O₂, F₂ and Cl₂, each have a shift that is fitted to measured formation enthalpies.", "In our tests on fluorides of Cr and Co, the method favoured the metal's higher valence by about 0.2 eV per metal atom, which bears on the energy above the hull.", "A label such as Mn1 counts that element's sites, in the structure's order.", "The formation energy is relative to Mn's fitted energy, O₂'s fitted energy and F₂'s fitted energy.", "The relaxed crystal is itself among the listed phases, one from the Materials Project.", "In our tests on five chlorides and bromides, the gap in r²SCAN with a U was up to 1.5 eV too narrow. We have tested no fluoride, whose gap may be several eV too narrow.", "r²SCAN+U can choose the wrong magnetic order, or give one to a crystal that really has none."], "caution": "Some of these results are doubtful; see the notes after them.", "values": {"formation_energy_eV_per_atom": -2.833, "energy_above_hull_meV_per_atom": 27, "band_gap_eV": 0.26, "density_g_per_cm3": 4.01, "volume_Å3_per_atom": 12.75, "magnetic_order": "ferrimagnetic", "kind_of_order_is_decided_in_this_method": true, "net_moment_μB_per_formula_unit": 9.0, "dimensions_of_bonding": 3, "is_polar": true, "nearest_neighbours_Å": {"Mn–O": 1.84, "Mn–F": 2.04}, "neighbours": {"Mn1 and Mn3": "1 O at 1.84 to 2.02 Å and 5 F at 2.04 to 2.21 Å [MnOF₅ octahedron, uneven bonds, angles 75 to 105°]", "Mn2 and Mn4": "6 F at 2.07 to 2.16 Å [MnF₆ octahedron, angles 75 to 107°]", "O": "3 Mn (1 at 1.84 and 2 at 2.02 Å)", "F1": "3 Mn (1 at 2.04 and 2 at 2.21 Å)", "F2, F3, F4, F5 and F6": "3 Mn at 2.07 to 2.16 Å"}, "shortest_distances_of_other_pairs_Å": {"Mn–Mn": 3.11}, "lowest_mixture_of_other_formulas": [{"formula": "MnF2", "space_group": "P4_2/mnm", "share_of_atoms": 0.917, "formation_energy_eV_per_atom": -2.953, "structure_is_from": "the Materials Project"}, {"formula": "MnO2", "space_group": "P4_2/mnm", "share_of_atoms": 0.083, "formation_energy_eV_per_atom": -1.836, "structure_is_from": "the Materials Project"}], "energy_above_that_mixture_meV_per_atom": 27}, "structure": {"cell": {"a": 9.533, "b": 6.738, "c": 7.644, "beta": 110.8}, "sites": [["Mn", "2a", 0, 0, 0], ["Mn", "2b", 0, 0.0251, 0.5], ["Mn", "4c", 0.1572, 0.536, 0.1573], ["Mn", "4c", 0.1682, 0.5298, 0.6674], ["O", "2a", 0, 0.7265, 0], ["F", "2a", 0, 0.3025, 0], ["F", "4c", 0.064, 0.5276, 0.3694], ["F", "4c", 0.0958, 0.0207, 0.2896], ["F", "4c", 0.1675, 0.2225, 0.6632], ["F", "4c", 0.1758, 0.8369, 0.6694], ["F", "4c", 0.226, 0.0179, 0.0326]], "relaxed_in": "r²SCAN+U (U = 1.7 eV on Mn)", "before_relaxation": {"source": "a calculated one from the Alexandria database", "space_group": "C2", "cell": {"a": 9.655, "b": 6.848, "c": 7.762, "beta": 111.1}, "sites": [["Mn", "2a", 0, 0, 0], ["Mn", "2b", 0, 0.0262, 0.5], ["Mn", "4c", 0.1578, 0.5358, 0.1579], ["Mn", "4c", 0.1679, 0.5302, 0.6676], ["O", "2a", 0, 0.7231, 0], ["F", "2a", 0, 0.3056, 0], ["F", "4c", 0.0644, 0.5286, 0.3698], ["F", "4c", 0.0973, 0.0215, 0.2914], ["F", "4c", 0.1671, 0.2231, 0.6645], ["F", "4c", 0.1752, 0.8374, 0.67], ["F", "4c", 0.2266, 0.018, 0.0329]]}}, "notes_on_the_results": {"notes": ["Through their 1 O and 5 F, Mn1 and Mn3 each share edges with 2 Mn, and corners with 8 Mn (Mn–O/F–Mn 124 to 135°). Through their 6 F, Mn2 and Mn4 each share edges with 2 Mn, and corners with 8 Mn (Mn–F–Mn 124 to 132°).", "Another structure of this formula, one from the Materials Project in space group P-1, lies 16 meV per atom below the crystal. That structure has a formation energy of −2.849 eV per atom and 12.6 Å³ per atom, and is listed with 36 atoms in its primitive cell. On its own mesh of k-points, that structure's gap is 2.0 eV in r²SCAN+U (a full calculation may find another magnetic order, and a gap that differs by about 1 eV).", "Occupations of the d shells' natural orbitals, out of 1 for each spin, with U = 1.7 eV on Mn: Mn1, majority 1.00 × 3, 0.99, 0.61 and minority 0.16, 0.09, 0.07, 0.06, 0.03; Mn2, majority 1.00 × 3, 0.99 × 2 and minority 0.07 × 2, 0.02 × 3; Mn3, majority 1.00 × 3, 0.99, 0.93 and minority 0.09, 0.06, 0.04, 0.03, 0.02; Mn4, majority 1.00 × 3, 0.99 × 2 and minority 0.08, 0.06, 0.03, 0.02 × 2.", "The electrons with a U may settle in several states, and this is the lowest that a search found in this cell.", "Whether the band gap is direct is left open, since the calculated cell is nearly 3 copies of a smaller one, whose bands it folds together."]}, "run_times": {"relaxation_and_ground_state": ["The learned potential PET-OMat, first guess at the structure, which DFT may not use (18 atoms): 10 s on 4 vCPUs (AMD EPYC).", "r²SCAN+U single point, 4 runs (18 atoms, spin-polarised): from 23 s (30 k-points, light settings) to 32 s (45 k-points) on 4 vCPUs (AMD EPYC), summing to 1.7 min.", "r²SCAN+U single point, 34 runs (spin-polarised): from 12 s (18 atoms, 72 k-points, light settings) to 75 s (18 atoms, 192 k-points) on 16 vCPUs, summing to 13 min.", "r²SCAN+U search for the lowest filling of the orbitals, 2 runs (18 atoms, 15 k-points, spin-polarised, light settings): 22 to 74 s each on 4 vCPUs (AMD EPYC).", "r²SCAN+U relaxation, 4 runs (spin-polarised): from 37 s (18 atoms, 72 k-points, 8 steps) to 74 s (18 atoms, 192 k-points, 7 steps) on 16 vCPUs (AMD EPYC), summing to 3.9 min.", "r²SCAN+U single point with band energies, 2 runs (18 atoms, 192 k-points, spin-polarised): 33 s (bands at 38 k-points) and 59 s (bands at 168 k-points) on 16 vCPUs (AMD EPYC).", "Together these used 5.1 vCPU-hours."]}}